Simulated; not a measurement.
{"material": "amorphous Al₀.₅Ga₀.₅O₁.₀₉N₀.₂₇ on Ge", "family": "amorphous insulators on silicon, germanium and other cubic channels", "design": {"channel": "Ge", "host": "Al", "guest": "Ga", "share": 0.5, "nitrogen": 0.2}, "what": "one periodic stack of amorphous Al₀.₅Ga₀.₅O₁.₀₉N₀.₂₇ and Ge(001), with two interfaces", "formula": "Al34Ga34Ge88N22O85", "method": "A stack is periodic, with two abrupt interfaces on Ge(001), and has no native oxide, interlayer, hydrogen or fixed charge. The insulator has just enough extra anions to take the electrons of the faces' cut bonds. The insulator was melted and quenched between the faces by the learned potential PET-MAD, with every mass set to 25 u, under restraints that keep the channel whole, its back bonds free of anions, the anions apart and the film unpolarised. Then r²SCAN relaxed it for up to about eight steps at one k-point, with the channel's inner planes held, and lined up the two sides by the potentials at their atoms. The insulator's edges are medians over 6 cells of the glass alone, which PET-MAD quenched and r²SCAN relaxed. They are from PBE0 with 1/ε∞ of exact exchange, in one snapshot of PET-MAD's zero-point and 300 K vibrations. The channel's edges are HSE06's at r²SCAN's lattice, with the valence edge raised as spin–orbit coupling raises r²SCAN's. The code is our DFT code, but for the channel's lattice and spin–orbit shift and the glass's ε∞, which are VASP's.", "check_against_measurements": {"summary": "This method failed its check, against internal photoemission from one group on 12 channels and photoemission from seven groups on silicon. Between channels, a change in the insulator's conduction edge over the channel's valence edge was 0.68 eV off (root mean square), where 0.5 was allowed and predicting no change gives 0.70. A change of insulator was 0.69 eV off for electrons, against 0.64, and 0.87 for holes, against 0.92. Without silica, both were about twice as far off as predicting no change. Against internal photoemission, the conduction edges of insulators other than silica lay 0.5 eV too low on silicon, on average, and 0.5 eV too high on germanium. Barriers for holes were 0.7 eV too high on average, and Al₂O₃'s and HfO₂'s on silicon 0.9 to 2.3 eV too high. Nine of the alloy channels weren't compared, SiGe among them. The channel's gap, which the barrier for electrons subtracts, is unchecked, as are the density, the permittivity and the bonds.", "properties": {}}, "caveats": ["The potential feels no long-range field, and it sets where the ions near the interface end up, and so the interface's dipole. Melting eight pairs again in r²SCAN moved their mean barriers by up to 0.7 eV, and the standard errors leave that out.", "A stack has a gap if r²SCAN gives it over 0.3 eV at its one k-point. The others are averaged in, and the mean is unsound if they are the majority.", "By our own rule, a cell is partly crystallised if its cations' strongest Bragg peak is over half a perfect crystal's. Glassy ones have 0.15 to 0.4 of it, and some lie between.", "The hybrid's gaps of these glasses can miss those of real films by about 2 eV either way. Silica's is 9.9 eV against a measured 8.9 (Afanas'ev and Stesmans, 2000)."], "against_photoemission": "This very pair wasn't compared. In the check's Al₂O₃ on Ge, the insulator's conduction edge over the channel's valence edge is 0.58 eV above one group's measured value, and the barrier for holes is 0.48 eV above what follows from that group's gap of the insulator. Nitrogen moves the valence edge, and this design may miss by another amount.", "this_stack": {"electron_barrier_ev": 0.718, "hole_barrier_ev": 3.529, "r2scan_gap_at_one_k_point_ev": 0.519}, "mean_of_all_stacks": {"electron_barrier_ev": 0.91, "hole_barrier_ev": 3.332, "percent_with_a_gap": 70.0}, "partly_crystallised": false, "strongest_bragg_peak_of_the_cations": 0.185, "mean_atom_of_the_channel_faces": {"bonds_to_insulator_anions": 2.062, "bonds_to_insulator_cations": 0.312, "bonds_along_the_face": 0.0, "share_with_under_four_bonds": 0.0}, "largest_force_left_ev_angstrom": 0.205, "quench_ps": 14.1, "structure_from_learned_potential": {"lattice_angstrom": [[11.361, 0.0, 0.0], [0.0, 11.361, 0.0], [0.0, 0.0, 33.415]], "sites_fractional": [["Ge", 0.0161, 0.014, 0.4318], ["Ge", 0.2231, 0.2257, 0.4393], ["Ge", 0.0156, 0.5118, 0.4256], ["Ge", 0.2301, 0.7263, 0.4384], ["Ge", 0.5212, 0.0256, 0.4236], ["Ge", 0.7138, 0.2351, 0.4288], ["Ge", 0.5118, 0.5293, 0.4252], ["Ge", 0.7334, 0.7277, 0.4198], ["Ge", 0.134, 0.3704, 0.3876], ["Ge", 0.3657, 0.1295, 0.3874], ["Ge", 0.1303, 0.8718, 0.3893], ["Ge", 0.3686, 0.6389, 0.3857], ["Ge", 0.6182, 0.3801, 0.3839], ["Ge", 0.8742, 0.1269, 0.388], ["Ge", 0.6323, 0.8864, 0.3812], ["Ge", 0.8804, 0.62, 0.3805], ["Ge", 0.0005, 0.2517, 0.3436], ["Ge", 0.2487, 0.9983, 0.3432], ["Ge", 0.0036, 0.755, 0.3419], ["Ge", 0.2528, 0.5013, 0.3428], ["Ge", 0.4937, 0.2509, 0.3423], ["Ge", 0.7587, 0.0064, 0.3401], ["Ge", 0.5, 0.7558, 0.3417], ["Ge", 0.7492, 0.497, 0.3403], ["Ge", 0.125, 0.125, 0.2975], ["Ge", 0.375, 0.375, 0.2975], ["Ge", 0.125, 0.625, 0.2975], ["Ge", 0.375, 0.875, 0.2975], ["Ge", 0.625, 0.125, 0.2975], ["Ge", 0.875, 0.375, 0.2975], ["Ge", 0.625, 0.625, 0.2975], ["Ge", 0.875, 0.875, 0.2975], ["Ge", 0.0, 0.0, 0.255], ["Ge", 0.25, 0.25, 0.255], ["Ge", 0.0, 0.5, 0.255], ["Ge", 0.25, 0.75, 0.255], ["Ge", 0.5, 0.0, 0.255], ["Ge", 0.75, 0.25, 0.255], ["Ge", 0.5, 0.5, 0.255], ["Ge", 0.75, 0.75, 0.255], ["Ge", 0.125, 0.375, 0.2125], ["Ge", 0.375, 0.125, 0.2125], ["Ge", 0.125, 0.875, 0.2125], ["Ge", 0.375, 0.625, 0.2125], ["Ge", 0.625, 0.375, 0.2125], ["Ge", 0.875, 0.125, 0.2125], ["Ge", 0.625, 0.875, 0.2125], ["Ge", 0.875, 0.625, 0.2125], ["Ge", 0.0, 0.25, 0.17], ["Ge", 0.25, 0.0, 0.17], ["Ge", 0.0, 0.75, 0.17], ["Ge", 0.25, 0.5, 0.17], ["Ge", 0.5, 0.25, 0.17], ["Ge", 0.75, 0.0, 0.17], ["Ge", 0.5, 0.75, 0.17], ["Ge", 0.75, 0.5, 0.17], ["Ge", 0.125, 0.125, 0.1275], ["Ge", 0.375, 0.375, 0.1275], ["Ge", 0.125, 0.625, 0.1275], ["Ge", 0.375, 0.875, 0.1275], ["Ge", 0.625, 0.125, 0.1275], ["Ge", 0.875, 0.375, 0.1275], ["Ge", 0.625, 0.625, 0.1275], ["Ge", 0.875, 0.875, 0.1275], ["Ge", 0.9995, 0.9962, 0.0846], ["Ge", 0.2565, 0.2496, 0.087], ["Ge", 0.9997, 0.5005, 0.0826], ["Ge", 0.257, 0.7456, 0.0849], ["Ge", 0.506, 0.9919, 0.0845], ["Ge", 0.7598, 0.2456, 0.0863], ["Ge", 0.502, 0.5011, 0.0833], ["Ge", 0.7612, 0.7431, 0.0846], ["Ge", 0.1451, 0.38, 0.0437], ["Ge", 0.3907, 0.1352, 0.0467], ["Ge", 0.1324, 0.8729, 0.0451], ["Ge", 0.3885, 0.6373, 0.0383], ["Ge", 0.6482, 0.3817, 0.0466], ["Ge", 0.8807, 0.1232, 0.0413], ["Ge", 0.6384, 0.867, 0.0426], ["Ge", 0.8957, 0.6396, 0.0372], ["Ge", 0.0376, 0.2339, 0.0053], ["Ge", 0.2487, 0.0214, 0.0109], ["Ge", 0.0633, 0.742, 0.9904], ["Ge", 0.2647, 0.5061, 0.9966], ["Ge", 0.537, 0.2446, 0.0072], ["Ge", 0.7364, 0.0151, 0.9996], ["Ge", 0.5478, 0.7283, 0.9935], ["Ge", 0.7433, 0.522, 0.9995], ["O", 0.0849, 0.5176, 0.5415], ["Ga", 0.3653, 0.5048, 0.8031], ["Ga", 0.5955, 0.8821, 0.7435], ["Al", 0.2692, 0.0177, 0.814], ["O", 0.3409, 0.2089, 0.5815], ["O", 0.516, 0.7164, 0.8761], ["O", 0.9586, 0.2479, 0.6881], ["Ga", 0.6123, 0.2057, 0.5049], ["O", 0.8906, 0.6122, 0.7681], ["N", 0.2383, 0.4563, 0.8402], ["Ga", 0.7213, 0.2286, 0.801], ["Ga", 0.6365, 0.9617, 0.5428], ["N", 0.0598, 0.8489, 0.5984], ["Al", 0.9902, 0.4532, 0.5837], ["N", 0.8856, 0.0386, 0.6007], ["O", 0.014, 0.0735, 0.7471], ["O", 0.0248, 0.6704, 0.6795], ["O", 0.9366, 0.7928, 0.9667], ["Ga", 0.0446, 0.9693, 0.876], ["N", 0.6644, 0.1194, 0.5479], ["Al", 0.0346, 0.5893, 0.4977], ["Al", 0.9853, 0.9555, 0.7174], ["O", 0.6377, 0.9482, 0.8768], ["O", 0.993, 0.7242, 0.5226], ["O", 0.1258, 0.0838, 0.5482], ["N", 0.6251, 0.6286, 0.4458], ["Ga", 0.8734, 0.3584, 0.5026], ["O", 0.8039, 0.8201, 0.8198], ["Al", 0.03, 0.5664, 0.7786], ["O", 0.6387, 0.8891, 0.5955], ["Ga", 0.2425, 0.485, 0.7097], ["N", 0.6012, 0.1389, 0.4525], ["Ga", 0.7509, 0.9036, 0.6824], ["Al", 0.4242, 0.1893, 0.7965], ["O", 0.2843, 0.2653, 0.4897], ["Al", 0.38, 0.1752, 0.8916], ["O", 0.9643, 0.8512, 0.7564], ["Al", 0.5396, 0.3657, 0.8572], ["Ga", 0.6424, 0.6202, 0.8871], ["Al", 0.3963, 0.8859, 0.4954], ["O", 0.9302, 0.8596, 0.886], ["Al", 0.0785, 0.307, 0.6496], ["O", 0.0295, 0.2788, 0.9531], ["O", 0.1646, 0.9985, 0.9136], ["Al", 0.3463, 0.7738, 0.7766], ["O", 0.3569, 0.5521, 0.7483], ["Ga", 0.8064, 0.8967, 0.5939], ["N", 0.6714, 0.6435, 0.5496], ["O", 0.3179, 0.0868, 0.7704], ["O", 0.0177, 0.4608, 0.8182], ["O", 0.1087, 0.4441, 0.6791], ["Ga", 0.6729, 0.6627, 0.4963], ["N", 0.9576, 0.9686, 0.4805], ["O", 0.625, 0.9994, 0.7017], ["O", 0.2008, 0.6338, 0.5907], ["O", 0.329, 0.952, 0.9743], ["O", 0.6439, 0.5868, 0.7594], ["N", 0.1189, 0.6175, 0.4524], ["Al", 0.269, 0.3954, 0.8931], ["O", 0.6378, 0.3005, 0.6818], ["Al", 0.0483, 0.2159, 0.73], ["O", 0.7466, 0.5914, 0.8421], ["Ga", 0.9855, 0.1019, 0.8007], ["O", 0.824, 0.5072, 0.6895], ["O", 0.4886, 0.3335, 0.9682], ["O", 0.7336, 0.3045, 0.4792], ["O", 0.7474, 0.1902, 0.7504], ["O", 0.8295, 0.4427, 0.9593], ["O", 0.5229, 0.475, 0.8207], ["O", 0.3568, 0.3661, 0.697], ["O", 0.3395, 0.4379, 0.5497], ["Ga", 0.5638, 0.7539, 0.5728], ["Al", 0.4992, 0.4728, 0.9466], ["Ga", 0.9817, 0.4149, 0.9259], ["Ga", 0.7024, 0.6034, 0.7094], ["N", 0.1009, 0.9823, 0.8223], ["O", 0.8596, 0.4285, 0.5547], ["O", 0.1254, 0.5866, 0.9793], ["O", 0.9385, 0.4122, 0.6336], ["Ga", 0.5048, 0.3913, 0.6788], ["Al", 0.8393, 0.8458, 0.9307], ["Ga", 0.0202, 0.1049, 0.5057], ["O", 0.4672, 0.9075, 0.4506], ["O", 0.4588, 0.7874, 0.74], ["Al", 0.3548, 0.7489, 0.8577], ["O", 0.3689, 0.863, 0.8957], ["O", 0.9564, 0.6097, 0.8674], ["N", 0.8269, 0.1092, 0.8285], ["O", 0.3204, 0.8705, 0.8181], ["Al", 0.0585, 0.7076, 0.5722], ["Al", 0.9085, 0.1364, 0.6491], ["O", 0.2088, 0.7958, 0.7514], ["N", 0.1004, 0.1374, 0.4564], ["O", 0.12, 0.4869, 0.9075], ["N", 0.7241, 0.7827, 0.7222], ["Ga", 0.282, 0.1331, 0.5389], ["O", 0.9454, 0.6115, 0.5958], ["O", 0.1391, 0.4764, 0.7562], ["Ga", 0.8291, 0.7595, 0.7664], ["Al", 0.431, 0.3281, 0.5766], ["Al", 0.1616, 0.3698, 0.7984], ["Ga", 0.053, 0.02, 0.5933], ["Ga", 0.3221, 0.2285, 0.7308], ["O", 0.9972, 0.1208, 0.8945], ["O", 0.4346, 0.472, 0.4662], ["Ga", 0.8636, 0.1971, 0.8765], ["N", 0.6046, 0.4589, 0.9013], ["O", 0.8244, 0.811, 0.6422], ["O", 0.542, 0.8208, 0.952], ["Al", 0.2096, 0.4856, 0.5703], ["O", 0.0603, 0.155, 0.6306], ["O", 0.3602, 0.0162, 0.5175], ["N", 0.9413, 0.478, 0.4735], ["Al", 0.5269, 0.856, 0.9015], ["O", 0.4819, 0.4056, 0.6198], ["Al", 0.666, 0.5139, 0.802], ["Ga", 0.4419, 0.6415, 0.711], ["O", 0.1397, 0.1198, 0.9841], ["O", 0.9176, 0.2171, 0.5295], ["O", 0.7036, 0.4987, 0.6183], ["Al", 0.973, 0.5236, 0.671], ["Ga", 0.7874, 0.5637, 0.5755], ["O", 0.4137, 0.3276, 0.8833], ["Ga", 0.6416, 0.0726, 0.922], ["O", 0.0633, 0.2494, 0.7846], ["O", 0.7922, 0.8774, 0.5391], ["O", 0.1817, 0.2249, 0.7055], ["Al", 0.8768, 0.4769, 0.8426], ["N", 0.603, 0.5807, 0.9766], ["O", 0.5265, 0.8449, 0.5267], ["Al", 0.1193, 0.1513, 0.9283], ["Ga", 0.9902, 0.8015, 0.6457], ["Ga", 0.7737, 0.3766, 0.651], ["O", 0.5633, 0.2384, 0.8243], ["O", 0.6174, 0.9578, 0.7902], ["O", 0.8757, 0.0118, 0.6851], ["O", 0.3529, 0.1204, 0.8429], ["O", 0.3742, 0.6666, 0.8132], ["Al", 0.2047, 0.6192, 0.929], ["O", 0.6322, 0.1332, 0.9864], ["O", 0.3156, 0.3125, 0.7832], ["O", 0.0961, 0.68, 0.8089], ["Al", 0.3871, 0.3785, 0.5017], ["N", 0.4697, 0.6704, 0.6069], ["O", 0.4865, 0.2023, 0.7436], ["O", 0.7592, 0.7283, 0.9049], ["Al", 0.8944, 0.8383, 0.5017], ["O", 0.7944, 0.7579, 0.4707], ["O", 0.1288, 0.387, 0.6007], ["N", 0.5565, 0.5575, 0.6817], ["O", 0.4831, 0.0939, 0.9174], ["N", 0.2904, 0.6523, 0.6808], ["Al", 0.8556, 0.7277, 0.861], ["O", 0.1816, 0.7684, 0.9492], ["O", 0.085, 0.8865, 0.685], ["O", 0.7233, 0.2103, 0.9075], ["Al", 0.5555, 0.5467, 0.6248], ["Al", 0.7169, 0.955, 0.8295], ["O", 0.2885, 0.7781, 0.4844], ["O", 0.2257, 0.674, 0.8793], ["Ga", 0.7404, 0.3748, 0.9163], ["Ga", 0.6269, 0.1659, 0.717], ["N", 0.8821, 0.3669, 0.8843], ["O", 0.5064, 0.3122, 0.5286], ["N", 0.7623, 0.9776, 0.9484], ["Al", 0.1167, 0.5762, 0.8527], ["N", 0.3304, 0.5089, 0.9429], ["Ga", 0.8081, 0.1591, 0.5714], ["Ga", 0.167, 0.75, 0.6995], ["O", 0.2366, 0.2386, 0.9095], ["Ga", 0.0943, 0.8349, 0.791], ["Al", 0.264, 0.8929, 0.9323], ["O", 0.7593, 0.3896, 0.8134], ["Ga", 0.3211, 0.6698, 0.6254], ["O", 0.7984, 0.2319, 0.6253]]}, "structure_after_r2scan": {"lattice_angstrom": [[11.361, 0.0, 0.0], [0.0, 11.361, 0.0], [0.0, 0.0, 33.415]], "sites_fractional": [["Ge", 0.0198, 0.012, 0.4291], ["Ge", 0.2223, 0.2273, 0.4312], ["Ge", 0.0125, 0.5076, 0.4215], ["Ge", 0.23, 0.7166, 0.4324], ["Ge", 0.5105, 0.03, 0.4221], ["Ge", 0.7189, 0.2345, 0.4242], ["Ge", 0.5163, 0.5299, 0.4244], ["Ge", 0.7372, 0.7296, 0.4173], ["Ge", 0.1277, 0.368, 0.3838], ["Ge", 0.364, 0.1297, 0.3829], ["Ge", 0.1319, 0.8706, 0.3879], ["Ge", 0.3691, 0.6276, 0.3836], ["Ge", 0.6206, 0.3814, 0.3829], ["Ge", 0.8754, 0.1214, 0.3864], ["Ge", 0.6255, 0.8839, 0.3828], ["Ge", 0.8804, 0.6207, 0.3785], ["Ge", 0.9973, 0.248, 0.3413], ["Ge", 0.248, 0.9966, 0.3409], ["Ge", 0.0044, 0.7555, 0.3405], ["Ge", 0.2499, 0.4976, 0.3406], ["Ge", 0.4956, 0.2523, 0.3406], ["Ge", 0.7525, 0.0024, 0.3401], ["Ge", 0.4982, 0.7527, 0.3411], ["Ge", 0.7488, 0.4977, 0.3388], ["Ge", 0.125, 0.125, 0.2975], ["Ge", 0.375, 0.375, 0.2975], ["Ge", 0.125, 0.625, 0.2975], ["Ge", 0.375, 0.875, 0.2975], ["Ge", 0.625, 0.125, 0.2975], ["Ge", 0.875, 0.375, 0.2975], ["Ge", 0.625, 0.625, 0.2975], ["Ge", 0.875, 0.875, 0.2975], ["Ge", 0.0, 0.0, 0.255], ["Ge", 0.25, 0.25, 0.255], ["Ge", 0.0, 0.5, 0.255], ["Ge", 0.25, 0.75, 0.255], ["Ge", 0.5, 0.0, 0.255], ["Ge", 0.75, 0.25, 0.255], ["Ge", 0.5, 0.5, 0.255], ["Ge", 0.75, 0.75, 0.255], ["Ge", 0.125, 0.375, 0.2125], ["Ge", 0.375, 0.125, 0.2125], ["Ge", 0.125, 0.875, 0.2125], ["Ge", 0.375, 0.625, 0.2125], ["Ge", 0.625, 0.375, 0.2125], ["Ge", 0.875, 0.125, 0.2125], ["Ge", 0.625, 0.875, 0.2125], ["Ge", 0.875, 0.625, 0.2125], ["Ge", 0.0, 0.25, 0.17], ["Ge", 0.25, 0.0, 0.17], ["Ge", 0.0, 0.75, 0.17], ["Ge", 0.25, 0.5, 0.17], ["Ge", 0.5, 0.25, 0.17], ["Ge", 0.75, 0.0, 0.17], ["Ge", 0.5, 0.75, 0.17], ["Ge", 0.75, 0.5, 0.17], ["Ge", 0.125, 0.125, 0.1275], ["Ge", 0.375, 0.375, 0.1275], ["Ge", 0.125, 0.625, 0.1275], ["Ge", 0.375, 0.875, 0.1275], ["Ge", 0.625, 0.125, 0.1275], ["Ge", 0.875, 0.375, 0.1275], ["Ge", 0.625, 0.625, 0.1275], ["Ge", 0.875, 0.875, 0.1275], ["Ge", 0.9964, 0.997, 0.0841], ["Ge", 0.2545, 0.2493, 0.0866], ["Ge", 0.9979, 0.4993, 0.0824], ["Ge", 0.2524, 0.7479, 0.084], ["Ge", 0.5028, 0.9928, 0.0838], ["Ge", 0.7561, 0.2476, 0.0857], ["Ge", 0.4986, 0.5024, 0.083], ["Ge", 0.7577, 0.7463, 0.0834], ["Ge", 0.1369, 0.373, 0.0421], ["Ge", 0.3811, 0.1305, 0.0446], ["Ge", 0.1217, 0.8693, 0.0428], ["Ge", 0.3774, 0.6318, 0.0366], ["Ge", 0.6372, 0.3773, 0.045], ["Ge", 0.87, 0.1194, 0.0397], ["Ge", 0.629, 0.8644, 0.0399], ["Ge", 0.8841, 0.63, 0.0361], ["Ge", 0.0259, 0.2286, 0.004], ["Ge", 0.237, 0.0174, 0.0086], ["Ge", 0.0385, 0.7337, 0.9903], ["Ge", 0.2493, 0.5007, 0.9946], ["Ge", 0.5252, 0.2405, 0.005], ["Ge", 0.7256, 0.0122, 0.9966], ["Ge", 0.5313, 0.7252, 0.9911], ["Ge", 0.7265, 0.5175, 0.9973], ["O", 0.0784, 0.4996, 0.5385], ["Ga", 0.3421, 0.495, 0.8012], ["Ga", 0.5758, 0.8719, 0.7412], ["Al", 0.2467, 0.0097, 0.8115], ["O", 0.3511, 0.1827, 0.5829], ["O", 0.4943, 0.7118, 0.8726], ["O", 0.9397, 0.2398, 0.6855], ["Ga", 0.6124, 0.2014, 0.4992], ["O", 0.8719, 0.6042, 0.7624], ["N", 0.2151, 0.4477, 0.8381], ["Ga", 0.6993, 0.2195, 0.7988], ["Ga", 0.6457, 0.9482, 0.5352], ["N", 0.0428, 0.8367, 0.597], ["Al", 0.9819, 0.4424, 0.5816], ["N", 0.8741, 0.0305, 0.598], ["O", 0.9929, 0.0658, 0.7443], ["O", 0.0085, 0.6577, 0.6768], ["O", 0.9197, 0.7859, 0.9619], ["Ga", 0.0229, 0.9628, 0.8739], ["N", 0.6678, 0.1066, 0.5394], ["Al", 0.0377, 0.5785, 0.4944], ["Al", 0.968, 0.9466, 0.7148], ["O", 0.6161, 0.9406, 0.8736], ["O", 0.9982, 0.7147, 0.5193], ["O", 0.1268, 0.0648, 0.5497], ["N", 0.6237, 0.6387, 0.4419], ["Ga", 0.8771, 0.3505, 0.4993], ["O", 0.7823, 0.8115, 0.8165], ["Al", 0.0084, 0.5576, 0.7764], ["O", 0.6296, 0.8832, 0.5882], ["Ga", 0.2251, 0.4752, 0.7082], ["N", 0.6014, 0.1434, 0.4459], ["Ga", 0.7336, 0.8942, 0.6807], ["Al", 0.4009, 0.1822, 0.7941], ["O", 0.2914, 0.2851, 0.4741], ["Al", 0.3571, 0.1671, 0.8891], ["O", 0.9441, 0.8426, 0.7534], ["Al", 0.5184, 0.3572, 0.855], ["Ga", 0.6201, 0.6154, 0.8855], ["Al", 0.3964, 0.8668, 0.4962], ["O", 0.907, 0.8537, 0.882], ["Al", 0.0667, 0.296, 0.649], ["O", 0.01, 0.2714, 0.9513], ["O", 0.142, 0.9915, 0.9111], ["Al", 0.3252, 0.7638, 0.7744], ["O", 0.3379, 0.5425, 0.7454], ["Ga", 0.7979, 0.8871, 0.5916], ["N", 0.6676, 0.6364, 0.5458], ["O", 0.2929, 0.0805, 0.7675], ["O", 0.994, 0.4521, 0.8156], ["O", 0.0928, 0.435, 0.6775], ["Ga", 0.6601, 0.682, 0.4937], ["N", 0.9682, 0.9626, 0.4784], ["O", 0.6061, 0.9896, 0.699], ["O", 0.1931, 0.6233, 0.5865], ["O", 0.312, 0.9538, 0.9695], ["O", 0.6221, 0.5722, 0.7561], ["N", 0.1171, 0.6113, 0.4481], ["Al", 0.2483, 0.3884, 0.8917], ["O", 0.6182, 0.2876, 0.6778], ["Al", 0.0273, 0.2084, 0.7279], ["O", 0.7247, 0.5838, 0.8391], ["Ga", 0.9636, 0.0928, 0.7985], ["O", 0.8055, 0.4952, 0.6862], ["O", 0.4812, 0.3263, 0.9643], ["O", 0.738, 0.2983, 0.4756], ["O", 0.7254, 0.1845, 0.7478], ["O", 0.8091, 0.4371, 0.9562], ["O", 0.5001, 0.4649, 0.8177], ["O", 0.338, 0.357, 0.6933], ["O", 0.329, 0.417, 0.5466], ["Ga", 0.5598, 0.7436, 0.5692], ["Al", 0.4818, 0.4685, 0.9449], ["Ga", 0.9595, 0.407, 0.9248], ["Ga", 0.6847, 0.5912, 0.707], ["N", 0.0787, 0.9739, 0.8193], ["O", 0.8528, 0.4157, 0.5515], ["O", 0.1097, 0.5773, 0.9775], ["O", 0.9261, 0.4029, 0.631], ["Ga", 0.4869, 0.3814, 0.6752], ["Al", 0.8187, 0.8396, 0.9277], ["Ga", 0.0327, 0.0994, 0.5033], ["O", 0.43, 0.9695, 0.461], ["O", 0.4389, 0.7774, 0.7378], ["Al", 0.3328, 0.7398, 0.8558], ["O", 0.3449, 0.8559, 0.8927], ["O", 0.9338, 0.6022, 0.8642], ["N", 0.8058, 0.1011, 0.8255], ["O", 0.2986, 0.8627, 0.8149], ["Al", 0.05, 0.6968, 0.5702], ["Al", 0.8922, 0.1281, 0.6464], ["O", 0.188, 0.7841, 0.7489], ["N", 0.1063, 0.1349, 0.4527], ["O", 0.0969, 0.4803, 0.905], ["N", 0.7037, 0.7723, 0.7194], ["Ga", 0.289, 0.0692, 0.5544], ["O", 0.9364, 0.6, 0.5916], ["O", 0.1184, 0.4677, 0.7542], ["Ga", 0.8089, 0.7508, 0.7638], ["Al", 0.4243, 0.3115, 0.5728], ["Al", 0.1376, 0.3622, 0.7967], ["Ga", 0.039, 0.0071, 0.5932], ["Ga", 0.3009, 0.2208, 0.7283], ["O", 0.9772, 0.116, 0.8913], ["O", 0.4529, 0.4858, 0.4697], ["Ga", 0.8408, 0.1893, 0.8743], ["N", 0.5829, 0.4533, 0.8979], ["O", 0.8063, 0.8019, 0.6399], ["O", 0.5224, 0.8151, 0.9487], ["Al", 0.202, 0.471, 0.5681], ["O", 0.0466, 0.1447, 0.6293], ["O", 0.3546, 0.9363, 0.5405], ["N", 0.9421, 0.4701, 0.4697], ["Al", 0.5033, 0.853, 0.8987], ["O", 0.4673, 0.3954, 0.616], ["Al", 0.6432, 0.5051, 0.8001], ["Ga", 0.4247, 0.6313, 0.7084], ["O", 0.1245, 0.1145, 0.9816], ["O", 0.9236, 0.208, 0.5267], ["O", 0.6903, 0.4864, 0.614], ["Al", 0.9562, 0.5108, 0.6696], ["Ga", 0.7773, 0.55, 0.5713], ["O", 0.3909, 0.3186, 0.8797], ["Ga", 0.6201, 0.068, 0.9213], ["O", 0.0412, 0.2414, 0.7821], ["O", 0.7994, 0.868, 0.5365], ["O", 0.1602, 0.218, 0.7022], ["Al", 0.854, 0.4686, 0.841], ["N", 0.5889, 0.5783, 0.9723], ["O", 0.5473, 0.8212, 0.5145], ["Al", 0.0981, 0.1447, 0.9267], ["Ga", 0.9721, 0.7873, 0.6439], ["Ga", 0.7587, 0.3657, 0.6474], ["O", 0.5403, 0.2305, 0.821], ["O", 0.5997, 0.9511, 0.7869], ["O", 0.8585, 0.0021, 0.682], ["O", 0.3293, 0.1133, 0.84], ["O", 0.3498, 0.6569, 0.811], ["Al", 0.1836, 0.6127, 0.9279], ["O", 0.6176, 0.128, 0.9822], ["O", 0.2937, 0.3064, 0.7801], ["O", 0.0738, 0.6707, 0.8067], ["Al", 0.3892, 0.3778, 0.4973], ["N", 0.4593, 0.6609, 0.6016], ["O", 0.464, 0.1921, 0.7405], ["O", 0.7384, 0.7221, 0.9017], ["Al", 0.9026, 0.8317, 0.4989], ["O", 0.7949, 0.7619, 0.4679], ["O", 0.1205, 0.3761, 0.5999], ["N", 0.5388, 0.5478, 0.6779], ["O", 0.4622, 0.0834, 0.913], ["N", 0.2759, 0.6461, 0.6768], ["Al", 0.8336, 0.7206, 0.8583], ["O", 0.1619, 0.7615, 0.9475], ["O", 0.0665, 0.8752, 0.6824], ["O", 0.6966, 0.2053, 0.9025], ["Al", 0.5427, 0.5358, 0.6209], ["Al", 0.6959, 0.9478, 0.8273], ["O", 0.3029, 0.7593, 0.477], ["O", 0.2039, 0.6648, 0.8772], ["Ga", 0.7179, 0.3681, 0.9141], ["Ga", 0.6055, 0.1567, 0.7146], ["N", 0.8605, 0.3589, 0.8823], ["O", 0.5008, 0.2987, 0.5251], ["N", 0.7447, 0.9736, 0.9447], ["Al", 0.0937, 0.5671, 0.8518], ["N", 0.3121, 0.5002, 0.9398], ["Ga", 0.8053, 0.1505, 0.5664], ["Ga", 0.151, 0.7394, 0.6968], ["O", 0.2147, 0.2311, 0.9067], ["Ga", 0.0728, 0.825, 0.789], ["Al", 0.2418, 0.886, 0.9304], ["O", 0.7369, 0.3809, 0.811], ["Ga", 0.3114, 0.6643, 0.6219], ["O", 0.7855, 0.2233, 0.6209]]}, "definitions": "The barrier for holes is the channel's valence edge less the insulator's, and that for electrons is the insulator's conduction edge less the channel's. By our own rule, the glass's valence edge passes over one filled level for every 20 anions, which in oxides usually puts it 0.2 to 0.7 eV under the highest, and with nitrogen can put it further. Its conduction edge passes over up to as many empty levels that are spread over fewer than ten atoms.", "run_times": ["r²SCAN and HSE06 on the channel's crystal in our DFT code (8 atoms): 44 s on 16 vCPUs (Intel Xeon).", "melt, quench and vibrations of the glass with PET-MAD, 6 runs (128 atoms): 2,276 to 3,330 s each on 4 vCPUs (AMD EPYC).", "r²SCAN relaxation of the glass in our DFT code, 6 runs (128 atoms): 139 to 602 s each on 16 vCPUs (AMD EPYC, Intel Xeon).", "levels of the glass in our DFT code, once with HSE06 and twice with dielectric-dependent PBE0, 6 runs (128 atoms): 248 to 465 s each on 16 vCPUs (AMD EPYC, Intel Xeon).", "melt and quench of the insulator on the channel with PET-MAD, 10 runs (263 atoms): 758 to 1,492 s each on 16 vCPUs (AMD EPYC, Intel Xeon).", "r²SCAN relaxation of the stack in our DFT code, 10 runs (263 atoms): 304 to 744 s each on 16 vCPUs (AMD EPYC, Intel Xeon)."]}